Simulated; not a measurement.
{"formula": "In2HfF11", "space_group": "Ibam", "property": "band gap", "method": {"name": "HSE06, without phonons or spin–orbit coupling, but for the values that name the coupling", "program": "dft", "known_error": "We have no test on such magnets, and in our tests on 44 magnetic insulators of 3d metals HSE06 missed the measured gap by 0.7 eV on average."}, "notes": ["The least direct gap is taken within one spin.", "HSE06's band edges were sought on its k-mesh, at points where the ground state's bands lie at or near their edges, and where its own levels pointed to a narrower gap. So a place that symmetry doesn't fix is usually taken from those bands, and is only rough.", "That is with the moments along c, and is only an estimate, since a magnet's band edges may be other states in the two methods.", "Coordinates of k are in the reciprocal axes of the conventional cell.", "The remaining notes are on the crystal's structure and ground state.", "r²SCAN can choose the wrong magnetic order, or give one to a crystal that really has none."], "caution": "The crystal's structure or ground state is in some doubt; see the notes after the results.", "structure": {"cell": {"a": 7.791, "b": 9.784, "c": 10.275}, "sites": [["In", "8j", 0.1661, 0.305, 0], ["Hf", "4a", 0, 0, 0.25], ["F", "4d", 0.5, 0, 0], ["F", "8j", 0.1067, 0.6897, 0], ["F", "16k", 0.0973, 0.1662, 0.1457], ["F", "16k", 0.2078, 0.0728, 0.3638]], "relaxed_in": "r²SCAN", "starting_structure": "a calculated one from the Alexandria database"}, "values": {"band_gap_eV": 3.0, "gap_type": "indirect, but nearly direct", "valence_top_at": "zone-boundary point k = (0, 0, 1)", "conduction_bottom_at": "near k = (0.06, 0.39, 0)", "least_direct_gap_eV": 3.02, "least_direct_gap_at": "zone-boundary point k = (0, 0, 1)", "band_gap_with_spin_orbit_eV": 3.0, "sizes_of_the_largest_moments_within_atomic_spheres_μB": {"F": 0.64}}, "ground_state": {"method": "r²SCAN", "program": "dft", "energy_above_hull_meV_per_atom": 83, "band_gap_eV": 1.33, "band_gap_with_spin_orbit_eV": 1.33, "magnetic_order": "ferromagnetic", "kind_of_order_is_decided_in_this_method": false}, "notes_on_the_results": {"notes": ["Both edges belong to the minority spin.", "Spin–orbit coupling doesn't change the gap in r²SCAN on this structure, and so is taken not to change HSE06's.", "The remaining notes are on the crystal's structure and ground state.", "The magnetic order is undecided, since the lowest states are too close to rank with confidence."]}, "run_times": {"this_property": ["HSE06 single point with band energies (28 atoms, 3×3×3 k-mesh, bands at 6 k-points, spin-polarised): 73 s on 16 vCPUs (AMD EPYC)."]}}